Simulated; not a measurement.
{"formula": "CsAc(CO3)2", "space_group": "C2/c", "property": "band gap under pressure", "method": {"name": "r²SCAN, from cells of slightly less and more volume with the shape and atoms relaxed, at 0 K", "program": "dft", "known_error": "In our tests of r²SCAN on nine mostly stiff crystals without moments, the gap's dE/d ln V was on average 1.0 eV from the measured one and its dE/dP 7 meV per GPa, though a soft crystal's error per GPa can be many times that."}, "notes": ["The slopes leave out spin–orbit coupling, which can change them.", "The remaining notes are on the crystal's structure and ground state.", "The gap in r²SCAN is typically 20 to 30% too narrow, by our tests."], "structure": {"cell": {"a": 9.439, "b": 10.039, "c": 7.656, "beta": 112.68}, "sites": [["Cs", "4e", 0, 0.1162, 0.25], ["Ac", "4e", 0, 0.6094, 0.25], ["C", "8f", 0.2269, 0.3853, 0.2545], ["O", "8f", 0.093, 0.3878, 0.1143], ["O", "8f", 0.1781, 0.2084, 0.7312], ["O", "8f", 0.2423, 0.0208, 0.623]], "relaxed_in": "r²SCAN", "starting_structure": "a calculated one from the Alexandria database"}, "values": {"gap_slope_with_pressure_meV_per_GPa": 78.7, "gap_slope_with_log_volume_eV": -3.22, "least_direct_gap_slope_with_log_volume_eV": -3.51, "hydrostatic_bulk_modulus_GPa": 40.9}, "ground_state": {"method": "r²SCAN", "program": "dft", "energy_above_hull_meV_per_atom": 0, "band_gap_eV": 5.2, "band_gap_with_spin_orbit_eV": 5.2, "magnetic_order": "none"}, "notes_on_the_results": {"notes": ["With 2% less and more volume (steps of 0.02 in ln V), and the shape and atoms relaxed, the pressure changes by +0.86 and −0.78 GPa, which is a bulk modulus of 40.9 GPa. Each 1% of volume changes a by 0.15%, b by 0.22% and c by 0.67%, and the angles too.", "The r²SCAN gap changes by +65 meV when squeezed and by −64 meV when stretched, so dE/d ln V is −3.22 eV and dE/dP is 78.7 meV per GPa.", "The least direct gap changes by +72 meV when squeezed and by −69 meV when stretched, so its dE/d ln V is −3.51 eV and its dE/dP is 85.7 meV per GPa."]}, "run_times": {"this_property": ["r²SCAN relaxation in a fixed cell, 9 runs (20 atoms, 128 k-points): from 37 s (7 steps) to 2.5 min (8 steps) on 16 vCPUs, summing to 13 min.", "r²SCAN single point with band energies, 3 runs (20 atoms, 36 k-points, bands at 47 k-points): 7 to 11 s each on 16 vCPUs, summing to 25 s.", "Together these used 3.6 vCPU-hours."]}}